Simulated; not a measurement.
{"formula": "Sc2Ga9Al", "space_group": "P4/mmm", "property": "optical response and colour of a metal", "method": {"name": "r²SCAN", "program": "dft", "known_error": "In our tests on 21 metals, its reflectance near 633 nm missed the measured one by 4 percentage points in the median, but by 19 to 28 in copper, TiN and AuAl₂, and in an earlier test by 38 in VN."}, "notes": ["The spectrum is that of independent particles, without local fields or spin–orbit coupling. The free electrons' damping isn't calculated, but taken as 0.1 eV. The transitions between bands are smeared by 0.1 eV, and their lifetimes, which would smooth peaks and dips, are left out.", "A reflectance is a flat surface's at normal incidence, and the colour is that of its mirror reflection in daylight. They and ε are means over polarisations. The film is free-standing and has that mean ε, and the sunlight is AM1.5G. The sphere is far smaller than the wavelength, and a value for a range is a mean over photon energy.", "The lowest plasmon is taken as the first energy at which ε₁ rises through zero with an ε₂ under 2, or under 5 if that zero is sharp. The strongest peak of energy loss can lie far higher. Over 8 eV ε₁ often grazes zero, so the plasmon can be many eV wide, and another zero could have counted. Its energy hasn't been tested against measurement."], "values": {"unscreened_plasma_energy_of_free_electrons_eV": 6.34, "least_unscreened_plasma_energy_over_polarisations_eV": 5.4, "polarisation_of_plasmon_and_onset": "across c", "lowest_plasmon_eV": 14.45, "interband_onset_eV": null, "reflectance_percent": {"450 nm": 77, "550 nm": 79, "633 nm": 78, "650 nm": 79}, "permittivity_at_633_nm": {"ε1": -30, "ε2": 36}, "interband_ε2": {"0.5 eV": 165, "0.75 eV": 111, "1 eV": 80, "1.25 eV": 59, "1.5 eV": 51, "2 eV": 34, "3 eV": 14, "5 eV": 5.4}, "plasmonic_quality_−ε1/ε2_at_633_nm": 0.84, "colour_CIELAB": {"L*": 91, "a*": -1, "b*": 1, "C*": 1}, "sunlight_absorbed_by_an_opaque_piece_percent": 21, "daylight_through_a_10_nm_film_percent": 10, "width_of_hyperbolic_range_eV": 0.0, "absorption_of_a_small_sphere_in_water_um2_per_um3": {"400 to 700 nm": 7.2, "700 to 1350 nm": 1.9}, "mean_interband_ε2_from_800_to_2500_nm": 87}, "structure": {"cell": {"a": 4.066, "c": 12.377}, "sites": [["Sc", "2g", 0, 0, 0.3367], ["Ga", "1c", 0.5, 0.5, 0], ["Ga", "2e", 0, 0.5, 0.5], ["Ga", "2h", 0.5, 0.5, 0.3345], ["Ga", "4i", 0, 0.5, 0.1637], ["Al", "1a", 0, 0, 0]], "relaxed_in": "r²SCAN", "starting_structure": "a calculated one from the Alexandria database"}, "ground_state": {"method": "r²SCAN", "program": "dft", "energy_above_hull_meV_per_atom": 74, "magnetic_order": "none"}, "notes_on_the_results": {"notes": ["The free electrons' plasma energy is 6.34 eV (6.8 across c and 5.4 along c). The plasmon is given for light polarised across c, where the crystal conducts best. With the transitions between bands, the lowest plasmon lies at 14.45 eV, where that polarisation's ε₁ rises through zero and ε₂, with the free electrons' part, is 0.09.", "For light polarised across c, the ε₂ of the transitions between bands is already over 1 at 0.3 eV, the lowest energy that is looked at, so no onset is given. A clear window, in which it stays under 1 just above the plasmon, is looked for only where the plasmon lies under 5 eV.", "The absorption of a small sphere of it in water has no strong, clear peak between 0.5 and 5 eV, but rises to 49 μm² per μm³ by 5 eV. The sphere's plasmon needs ε₁ near −3.5 and a small ε₂."]}, "run_times": {"this_property": ["r²SCAN single point with independent-particle optics (12 atoms, 288 k-points, 146 bands, k·p interpolation between the k-points): 2.3 min on 4 vCPUs (AMD EPYC)."]}}